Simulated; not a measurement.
{"formula": "Na3La2PuS6", "space_group": "C2/m", "property": "band gap", "method": {"name": "HSE06, without phonons or spin–orbit coupling", "program": "dft", "known_error": "We have no test on such magnets, and in our tests on four magnetic dioxides of actinides HSE06 missed the measured gap by 0.3 eV on average."}, "notes": ["The least direct gap is taken within one spin.", "Spin–orbit coupling, which is left out, splits a partly filled f shell, and may change this gap markedly.", "Coordinates of k are in the reciprocal axes of the conventional cell.", "The remaining notes are on the crystal's structure and ground state.", "A partly filled 5f shell has several states in r²SCAN, and a calculation can end in one that is up to 0.1 eV per atom above the lowest, with another gap and another ranking of the magnetic orders.", "r²SCAN puts the filled 5f levels of plutonium too high and the empty ones too low, so the real gap may be much wider than r²SCAN's.", "r²SCAN+rVV10 can choose the wrong magnetic order, or give one to a crystal that really has none."], "caution": "The crystal's structure or ground state is in some doubt; see the notes after the results.", "structure": {"cell": {"a": 7.222, "b": 12.472, "c": 6.969, "beta": 110.16}, "sites": [["Na", "2a", 0, 0, 0], ["Na", "4g", 0, 0.334, 0], ["La", "4h", 0, 0.1667, 0.5], ["Pu", "2d", 0, 0.5, 0.5], ["S", "4i", 0.2526, 0, 0.7362], ["S", "8j", 0.2423, 0.3372, 0.7377]], "relaxed_in": "r²SCAN+rVV10", "starting_structure": "a calculated one from the Alexandria database"}, "values": {"band_gap_eV": 2.53, "gap_type": "indirect", "valence_top_at": "Γ", "conduction_bottom_at": "zone-boundary point k = (0, 1, 0)", "least_direct_gap_eV": 2.71, "least_direct_gap_at": "zone-boundary point k = (0, 1, 0)", "band_gap_with_spin_orbit_eV": null}, "ground_state": {"method": "r²SCAN+rVV10", "program": "dft", "energy_above_hull_meV_per_atom": 2, "band_gap_eV": 0.96, "band_gap_with_spin_orbit_eV": 0.85, "magnetic_order": "ferromagnetic", "kind_of_order_is_decided_in_this_method": false}, "notes_on_the_results": {"notes": ["Both edges belong to the majority spin.", "HSE06 with spin–orbit coupling isn't set up here for magnets. The change that the coupling makes in r²SCAN+rVV10 would leave a gap of 2.42 eV, but what it does to this partly filled shell there needn't hold in HSE06.", "The remaining notes are on the crystal's structure and ground state.", "The ground state's moments on plutonium are the spins alone, without the orbital moments that spin–orbit coupling brings. The real moments on plutonium, and their order, may be quite different, or they may vanish.", "The magnetic order is undecided, since the lowest states are too close to rank with confidence."]}, "run_times": {"this_property": ["HSE06 single point with band energies, 2 runs (12 atoms, 3×3×3 k-mesh, bands at 8 k-points, spin-polarised): 5.0 to 6.6 min each on 16 vCPUs (Intel Xeon).", "PBEsol+U single point, 2 runs (12 atoms, 12 k-points, spin-polarised): 10 to 25 s each on 4 vCPUs (Intel Xeon).", "PBEsol+U search for the lowest filling of the orbitals (12 atoms, 12 k-points, spin-polarised, light settings): 51 s on 4 vCPUs (Intel Xeon).", "Together these used 3.2 vCPU-hours."]}}